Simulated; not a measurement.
{"formula": "ZnS", "space_group": "P6_3mc", "property": "point defect", "of": {"defect": "Fe on Zn's site", "site": ["Zn", "2b", "1/3", "2/3", 0.8332]}, "method": {"name": "HSE06 supercell at one k-point, with the atoms relaxed from where r²SCAN left them after a search in PBEsol, and corrected for its size, with r²SCAN's changes of energy in a larger supercell of 192 atoms", "program": "VASP 6.6.1, with our DFT code for the band gap and the permittivities, and pydefect 0.10.1 for the correction", "known_error": "Twelve levels of V to Ni in five semiconductors, none an oxide or halide, lay 0.2 eV too near the valence band on average and up to 0.75; those tests had no larger supercell and no relaxation in the hybrid."}, "notes": ["Where Fe has a partly filled d or f shell, its levels are less sure, since its starting structures and spins come from semilocal functionals, and a hybrid too can misplace such a shell.", "An electron that might trap itself beside it wasn't sought. Only the nearest neighbours are listed, so longer bonds may be left out. An element's sites are numbered in the order in which the structure lists them.", "The remaining notes are on the crystal's structure and ground state.", "The gap in r²SCAN is typically 20 to 30% too narrow, by our tests."], "caution": "Some of these results are doubtful; see the notes after them.", "values": {"host_band_gap_eV": 3.39, "stable_charges": [1, 0, -1], "transition_levels": [{"charges": "+1/0", "above_valence_band_eV": 0.61, "below_conduction_band_eV": 2.78}, {"charges": "0/-1", "above_valence_band_eV": 3.23, "below_conduction_band_eV": 0.16}], "capture_of_a_carrier": {"charge_before": 1, "captures": "electron", "zero_phonon_line_eV": 2.78, "relaxation_energy_eV": 0.34, "mean_phonon_energy_meV": 38, "huang_rhys_factor": null, "classical_barrier_to_nonradiative_capture_eV": null, "emission_peak_if_radiative_eV": 2.44, "emission_width_at_300_K_eV": 0.34}}, "measured": ["Measured on ZnS (phase not stated): defect level above the valence band 1.75 eV (for Fe, single donor (0/+)).", "Measured on ZnS (phase not stated): defect level above the valence band 2.01 eV (for Fe, donor (0/+), substitutional on cation site)."], "structure": {"cell": {"a": 3.81, "c": 18.689}, "sites": [["Zn", "2a", 0, 0, 0], ["Zn", "2b", "1/3", "2/3", 0.1668], ["Zn", "2b", "1/3", "2/3", 0.8332], ["S", "2a", 0, 0, 0.1251], ["S", "2b", "1/3", "2/3", 0.2916], ["S", "2b", "1/3", "2/3", 0.9581]], "relaxed_in": "r²SCAN", "starting_structure": "a calculated one from the Materials Project"}, "ground_state": {"method": "r²SCAN", "program": "our DFT code", "energy_above_hull_meV_per_atom": 0, "magnetic_order": "none"}, "notes_on_the_results": {"notes": ["Charges from +2 to −2 were calculated, in a supercell of 84 atoms whose images lie 10.1 Å apart. There, at one mean-value k-point, away from Γ, VASP relaxed 88 defect structures with PBEsol, and then, with r²SCAN, the best at each charge that the defect held. A relaxation stops, often at its first step in the second functional, once it is predicted to gain under 4 meV more in the first or 8 meV in the second, and that gain is counted. One that runs out of steps may have up to 50 meV left. The size correction (after Kumagai and Oba) uses a static permittivity of 8.4 to 8.6 by axis. Each of three sites of Zn had its own search through the charges. The numbers here are for the site Zn3, on which the defect costs least in r²SCAN, to within 0.1 eV, in mid-gap.", "VASP then relaxed the perfect cell and seven of the defect's structures in HSE06, on the same lattice. The perfect cell's atoms moved by up to 0.01 Å, which gained 0.00 eV, and the defect's structures were given the same moves beforehand. The valence-band top is the perfect cell's highest level, moved by r²SCAN's step from its k-point to the true top, and the gap of 3.4 eV is HSE06's by our DFT code.", "With r²SCAN, VASP also relaxed the states that are stable or nearly so in a larger supercell, of 192 atoms whose images lie 15.2 Å apart, and corrected them likewise. That changed their energies by −0.01 eV at +1, −0.01 eV at 0 and −0.02 eV at −1. HSE06 wasn't run in that cell, and its energies at those charges are given the same changes.", "As the Fermi level rises through the gap, the defect's charge goes from +1 to 0, then −1. (+1/0) lies 0.61 eV above the valence-band top and 2.78 eV below the conduction-band bottom. (0/−1) lies 3.23 eV above the valence-band top and 0.16 eV below the conduction-band bottom.", "Counting from the valence-band top, the study from r²SCAN's energies, in the same gap, has (+1/0) at 1.10 eV; (0/−1) at 2.85 eV.", "At a charge of 0, with four unpaired electrons and 96% of the atoms' spin on one Fe, it has 4 S at 2.35 Å, where Zn had 4 S at 2.33 Å. At a charge of −1, with three unpaired electrons and 99% of the atoms' spin on one Fe, it has 4 S at 2.34 Å, where Zn had 4 S at 2.33 Å. At a charge of +1, with five unpaired electrons and 86% of the atoms' spin on one Fe, it has 4 S at 2.29 Å, where Zn had 4 S at 2.33 Å.", "The defect's own relaxation in HSE06 gained 0.03 eV at +2, 0.02 eV at +1, 0.02 eV at 0, 0.02 eV at −1 and 0.07 eV at −2.", "At a charge of +1 the defect can capture an electron from the conduction-band bottom, which frees 2.78 eV. The atoms then move, by 1.5 amu^½ Å in mass-weighted distance, and give 0.34 eV to phonons, so the emission peaks at 2.44 eV. Of that relaxation, 0.09 eV is the correction for the cell's size, mostly for the ions' polarisation beyond it. The motion and its forces are only those within the cell. By the forces that set off that motion, the phonons' mean energy is 38 meV. That makes the band 0.27 eV wide at half its height in the cold, and 0.34 eV at 300 K. The classical barrier to capture and the Huang–Rhys factor are too sensitive to the small forces that were left on the initial structure to be given. Any error in HSE06's gap passes into these energies. Stiff modes rule the phonons' mean energy, so a Huang–Rhys factor made from it would be a lower bound. This isn't the light of a transition within Fe's own d or f shells, which wasn't calculated. In our one test, HSE06 put the emission of C in GaN 0.6 eV too low.", "The levels on the other sites are only for information, and are from r²SCAN's energies in the first supercell, counted from HSE06's valence-band top. On Zn2 it costs as much in mid-gap, and has (+1/0) at 1.11 eV; (0/−1) at 2.89 eV. On Zn1 it costs 0.01 eV less in mid-gap, and has (+1/0) at 1.10 eV; (0/−1) at 2.91 eV.", "HSE06 often makes so wide a gap too narrow, by a few tenths of an eV or, in the widest, by over 2 eV, so levels may lie further from one edge or both than is given, and one just inside the true gap may be missed.", "Another form of this crystal is 1 meV per atom lower, so this one may be unstable to a distortion that this supercell can't hold.", "At least one of VASP's SCFs in the hybrid diverged. Our script discards such an SCF and tries again, with gentler mixing or else by direct minimisation (ALGO = All), which the inputs here may not show. A retry can fail too, or end in an electronic state that isn't the lowest."]}, "run_times": {"this_property": ["Our DFT code, r²SCAN single point (12 atoms, 72 k-points): 22 s on 4 vCPUs (Intel Xeon).", "Our DFT code, HSE06 single point (12 atoms, 72 k-points): 31 s on 16 vCPUs (AMD EPYC).", "Our DFT code, r²SCAN single point with band energies (12 atoms, 128 k-points, bands at 4 k-points): 31 s on 4 vCPUs (Intel Xeon).", "Our DFT code, r²SCAN DFPT Γ-point phonons, permittivity and Born charges with their ground state (12 atoms, 98 k-points, further k-points of its own for the field's response): 44 s on 16 vCPUs (AMD EPYC).", "pydefect, finite-size charge corrections, 101 runs: 2 to 4 s each on 4 vCPUs, summing to 3.9 min.", "Its runs, timed or not, include those on the perfect crystal, and the semilocal search for the defect's structures."]}}